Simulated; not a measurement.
{"formula": "AgBiMo2O8", "space_group": "I-4m2", "property": "relaxed structure and formation energy", "method": {"name": "r²SCAN", "program": "dft", "known_error": "On oxides and halides in our tests, it missed measured formation enthalpies by 0.07 eV per atom and volumes by 1% on average. Its competing phases and elements may have used any of our builds. Put on one zero, their energies agreed within 0.13 meV per atom in nine of ten, but about one magnetic run in fifty ended in another state."}, "notes": ["A learned potential took the relaxation's first steps, and DFT finished it. No distortion of lower symmetry was looked for, except any that an order of spins or orbitals brings, so the crystal may be unstable against one.", "The values with spin–orbit coupling rest on a further run, with no atom moved. All the others leave it out. In our tests on four compounds of Pb, formation energies lay 0.12 eV per atom below measured enthalpies on average without the coupling, and 0.03 below with it.", "The hull is built from a list of measured and predicted phases of these elements, in the same method. Most of those were relaxed by a learned potential and then loosely by DFT, which in a few left the potential's cell as it was.", "In our tests the cohesive energies of 22 transition metals missed by 0.4 eV per atom on average, and a compound carries its elements' errors in proportion.", "Without spin–orbit coupling, which lowers free atoms of Tl, Pb, Bi and Po, the cohesive energy is too high.", "A label such as Mo1 counts that element's sites, in the structure's order.", "The formation energy is relative to fcc Ag, rhombohedral Bi, bcc Mo and O₂ molecules.", "r²SCAN puts Cu's and Ag's filled d levels too high, so such a compound's gap is typically 0.8 to 1.5 eV too narrow, and can close.", "With spin–orbit coupling a gap in r²SCAN is usually too narrow, so it needn't be nearer the real one than the gap without."], "values": {"formation_energy_eV_per_atom": -1.704, "energy_above_hull_meV_per_atom": 61, "cohesive_energy_eV_per_atom": 4.97, "band_gap_eV": 2.25, "gap_is_direct": false, "least_direct_gap_eV": 2.32, "density_g_per_cm3": 5.74, "volume_Å3_per_atom": 15.36, "magnetic_order": "none", "formation_energy_with_spin_orbit_eV_per_atom": -1.655, "band_gap_with_spin_orbit_eV": 1.87, "least_direct_gap_with_spin_orbit_eV": 1.94, "dimensions_of_bonding": 3, "is_polar": false, "nearest_neighbours_Å": {"Mo–O": 1.77, "Bi–O": 2.37, "Ag–O": 2.42}, "neighbours": {"Ag": "8 O (4 at 2.42 and 4 at 2.73 Å)", "Bi": "8 O (4 at 2.37 and 4 at 2.58 Å) [BiO₈ triangular dodecahedron]", "Mo1": "4 O at 1.77 Å [MoO₄ tetrahedron]", "Mo2": "4 O at 1.78 Å [MoO₄ tetrahedron, angles 101 to 114°]", "O1": "1 Mo at 1.77 Å, 1 Bi at 2.37 Å (Mo–O–Bi 161°) and 1 Ag at 2.73 Å", "O2": "1 Mo at 1.78 Å, 1 Ag at 2.42 Å and 1 Bi at 2.58 Å"}, "shortest_distances_of_other_pairs_Å": {"Ag–Mo": 3.32, "Bi–Mo": 3.32}, "lowest_mixture_of_other_formulas": [{"formula": "Bi2Mo2O9", "space_group": "P2_1/c", "share_of_atoms": 0.542, "formation_energy_eV_per_atom": -1.857, "structure_is_from": "the Materials Project"}, {"formula": "Ag2Mo2O7", "space_group": "P2_1/c", "share_of_atoms": 0.458, "formation_energy_eV_per_atom": -1.599, "structure_is_from": "the Materials Project"}], "energy_above_that_mixture_meV_per_atom": 35}, "structure": {"cell": {"a": 7.449, "c": 6.644}, "sites": [["Ag", "2a", 0, 0, 0], ["Bi", "2c", 0, 0.5, 0.25], ["Mo", "2b", 0, 0, 0.5], ["Mo", "2d", 0, 0.5, 0.75], ["O", "8i", 0.1946, 0, 0.6519], ["O", "8i", 0.3165, 0, 0.0795]], "relaxed_in": "r²SCAN", "before_relaxation": {"source": "a calculated one from the Alexandria database", "space_group": "I-4m2", "cell": {"a": 7.569, "c": 6.708}, "sites": [["Ag", "2a", 0, 0, 0], ["Bi", "2c", 0, 0.5, 0.25], ["Mo", "2b", 0, 0, 0.5], ["Mo", "2d", 0, 0.5, 0.75], ["O", "8i", 0.1956, 0, 0.6521], ["O", "8i", 0.3166, 0, 0.0777]]}}, "notes_on_the_results": {"notes": ["Through its 8 O, Ag shares edges with 4 Bi and 2 Mo, and corners with 4 Mo. Through its 8 O, Bi shares edges with 4 Ag and 2 Mo, and corners with 4 Mo. Through its 4 O, Mo1 shares edges with 2 Ag, and corners with 4 Bi. Through its 4 O, Mo2 shares edges with 2 Bi, and corners with 4 Ag.", "The crystal lies 61 meV per atom above another structure of this formula, one from OQMD in space group I-4. That structure has a formation energy of −1.765 eV per atom and 13.3 Å³ per atom, and is listed with 12 atoms in its primitive cell. On its own mesh of k-points, that structure's gap is 2.4 eV in r²SCAN.", "No moments survive from a start with parallel spins.", "The band gap is indirect, from a point near k = (0, 0, 0.29) to a point near k = (0, 0, 0.53). At their nearest, the two edges' k-points lie 0.23 Å⁻¹ apart. The least direct gap lies at a point near k = (0.02, 0, 0.47). Here k is in the reciprocal axes of the conventional cell."]}, "run_times": {"relaxation_and_ground_state": ["The learned potential PET-MAD, first guess at the structure, which DFT may not use (12 atoms): 11 s on 4 vCPUs (Intel Xeon).", "r²SCAN single point, 3 runs (12 atoms): from 8 s (32 k-points) to 10 s (6×6×6 k-mesh) on 4 vCPUs (AMD EPYC), summing to 28 s.", "r²SCAN relaxation (12 atoms, 45 k-points, 5 steps): 12 s on 4 vCPUs (AMD EPYC).", "r²SCAN single point with band energies, 3 runs (12 atoms, 45 k-points): from 13 s (bands at 17 k-points) to 15 s (bands at 26 k-points) on 4 vCPUs (AMD EPYC), summing to 42 s.", "r²SCAN+SOC single point with band energies (12 atoms, 32 k-points, bands at 11 k-points): 25 s on 4 vCPUs (AMD EPYC).", "r²SCAN+SOC single point with band energies (12 atoms, 32 k-points, with a search for the band edges over many further k-points): 13 s on 16 vCPUs (AMD EPYC).", "Together these used 11 vCPU-minutes."]}}